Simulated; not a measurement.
{"formula": "La3Mo4O16F", "space_group": "P-1", "property": "point defect", "of": {"defect": "Dy on La's site", "site": ["La", "2i", 0.2162, 0.7206, 0.3774]}, "method": {"name": "r²SCAN supercell at one k-point, searched from several starting structures in PBEsol, corrected for its size, and set against HSE06's band edges, with the 4f electrons of Dy held in the core, as many as Dy³⁺ has", "program": "VASP 6.6.1, with our DFT code for the band edges and the permittivity, and pydefect 0.10.1 for the correction", "known_error": "This sort of defect wasn't checked systematically, but donors' levels deeper than 0.1 eV were 0.4 eV from measured ones on average, and anion vacancies' 0.6 eV; any level at which the 4f shell of Dy gains or loses an electron is missing, and so is any charge that needs one; formation energies were 0.5 eV off for Schottky and Frenkel pairs, nearly all in halides, and a like calculation of neutral oxygen vacancies was 0.8 eV off."}, "notes": ["F₂ and O₂ are taken as no richer than at 1000 K and 1 bar, and all else is at 0 K.", "An electron that might trap itself beside it wasn't sought. Only the nearest neighbours are listed, so longer bonds may be left out. In such a compound of Mo, HSE06's gap may be too wide as well as too narrow, and the levels' depths err with it. The edges' error also passes into the formation energies of charged states, and of those with a shallow or localised carrier.", "The remaining notes are on the crystal's structure and ground state.", "In a wide-gap oxide of Ti, V, Nb, Ta, Mo or W, the gap in r²SCAN is typically 0 to 15% below the measured edge of absorption, by our tests."], "caution": "Some of these results are doubtful; see the notes after them.", "values": {"host_band_gap_eV": 5.09, "stable_charges": [0], "transition_levels": [], "formation_energy_with_fermi_level_at_valence_band_top_eV": {"0": 0.35}, "formation_energy_with_fermi_level_in_mid_gap_eV": 0.35, "growth_for_these_energies": {"favours_the_defect": "most", "chemical_potentials_from_elements_at_0_K_eV": {"Dy": -9.31, "La": -9.17}, "in_equilibrium_with": ["the phases into which the crystal would decompose, in its place", "solid LaF₃ from the Materials Project", "solid La₂Mo₃O₁₂ from the Materials Project", "solid DyMoO₄F from the Materials Project"]}}, "structure": {"cell": {"a": 7.255, "b": 7.461, "c": 14.74, "alpha": 102.36, "beta": 101.33, "gamma": 100.24}, "sites": [["La", "2i", 0.1085, 0.1643, 0.2389], ["La", "2i", 0.2162, 0.7206, 0.3774], ["La", "2i", 0.2797, 0.6555, 0.1052], ["Mo", "2i", 0.1603, 0.4255, 0.8309], ["Mo", "2i", 0.2286, 0.2598, 0.4883], ["Mo", "2i", 0.3089, 0.0918, 0.015], ["Mo", "2i", 0.4003, 0.9246, 0.6715], ["O", "2i", 0.0291, 0.7859, 0.2139], ["O", "2i", 0.0697, 0.2275, 0.5616], ["O", "2i", 0.0915, 0.5448, 0.9321], ["O", "2i", 0.1249, 0.543, 0.7412], ["O", "2i", 0.1429, 0.9613, 0.9081], ["O", "2i", 0.164, 0.4168, 0.4186], ["O", "2i", 0.191, 0.9176, 0.7151], ["O", "2i", 0.2086, 0.0572, 0.3921], ["O", "2i", 0.24, 0.3051, 0.0436], ["O", "2i", 0.2631, 0.9957, 0.1141], ["O", "2i", 0.3346, 0.8928, 0.5466], ["O", "2i", 0.3951, 0.388, 0.8611], ["O", "2i", 0.4349, 0.8498, 0.2765], ["O", "2i", 0.4505, 0.8272, 0.0001], ["O", "2i", 0.4635, 0.3375, 0.5595], ["O", "2i", 0.4752, 0.2444, 0.3], ["F", "2i", 0.2317, 0.4854, 0.2309]], "relaxed_in": "r²SCAN", "starting_structure": "a calculated one from the Materials Project"}, "ground_state": {"method": "r²SCAN", "program": "our DFT code", "energy_above_hull_meV_per_atom": 8, "magnetic_order": "none"}, "notes_on_the_results": {"notes": ["Charges from +2 to −2 were calculated, in a supercell of 96 atoms whose images lie 9.4 Å apart. There, at one mean-value k-point, away from Γ, VASP relaxed 17 defect structures with PBEsol, and then, with r²SCAN, the best at each charge that the defect held. A relaxation stops, often at its first step in the second functional, once it is predicted to gain under 4 meV more in the first or 8 meV in the second, and that gain is counted. One that runs out of steps may have up to 50 meV left. The size correction (after Kumagai and Oba) uses a static permittivity of 11.8 to 14.1 by axis. Of three sites it is on the one that is lowest at a charge of 0, by 0.22 and 0.25 eV in PBEsol. Its other charges were started only there, and on another site its levels may differ.", "Aligned by the mean electrostatic potential, HSE06's valence-band top lies 0.69 eV below r²SCAN's, and its conduction-band bottom 0.40 eV above r²SCAN's, whose gap is 4.00 eV with the supercell's settings. Unless it is said below, a deep level stays put while those edges move, so its depth changes by that edge's shift.", "At a charge of 0, it has 7 O at 2.32 to 2.59 Å and 1 F at 2.37 Å, where La had 8 O at 2.45 to 2.85 Å and 1 F at 2.51 Å (of which 1 O is now 3.20 Å away). At a charge of +1 the defect has the localised hole. It is shared by two O, which close from 2.74 to 2.26 Å and hold 39% and 31% of its orbital.", "These energies put the crystal 8 meV per atom above its competing phases of other formulas, which is within the functional's error, so it is taken as level with them, which narrows the chemical potentials' range or fixes them.", "The following capture's numbers are only for information, and aren't settled, since the energy of one of its two charges isn't. At a charge of +1 the defect can capture an electron from the conduction-band bottom, which frees 4.31 eV. The atoms then move, by 4.4 amu^½ Å in mass-weighted distance, and give 1.17 eV to phonons, so the emission peaks at 3.13 eV. Of that relaxation, 0.27 eV is the correction for the cell's size, mostly for the ions' polarisation beyond it. The motion and its forces are only those within the cell. By the forces that set off that motion, the phonons' mean energy is 70 meV, and so the Huang–Rhys factor is 17. That makes the band 0.67 eV wide at half its height in the cold, and 0.72 eV at 300 K. The two states' parabolas cross 2.1 eV up, which is the classical barrier to capture without light. Any error in HSE06's gap passes into these energies.", "At a charge of +2 at least one starting structure didn't settle, or rearranged the whole cell, and is left out. The 4f electrons of Dy are held in the core, so any band edge, level or trapping that they would bring is left out.", "A hole traps itself beside it by 0.78 eV, and in the perfect crystal by 1.06 eV, so the defect hardly binds it, and the energy and levels at a charge of +1 aren't counted.", "These numbers aren't settled, and are only for information. With the Fermi level at the valence-band top, the formation energy came out at −0.43 eV at a charge of +1. A localised carrier's energy is from an orbital of the distorted cell without it, and moves with its band edge from r²SCAN to HSE06. Counted from the valence-band top, the runs put the level (+1/0) at 0.78 eV."]}, "run_times": {"this_property": ["Our DFT code, r²SCAN single point (48 atoms, 18 k-points): 17 s on 16 vCPUs (AMD EPYC).", "Our DFT code, HSE06 single point with band energies (48 atoms, 8 k-points, bands at 5 k-points): 8.1 min on 32 vCPUs (AMD EPYC).", "Our DFT code, r²SCAN single point with band energies (48 atoms, 32 k-points, bands at 4 k-points): 11 s on 16 vCPUs (AMD EPYC).", "Our DFT code, r²SCAN DFPT Γ-point phonons, permittivity and Born charges with their ground state (48 atoms, 18 k-points, further k-points of its own for the field's response): 5.0 min on 16 vCPUs (AMD EPYC).", "pydefect, finite-size charge corrections, 23 runs: 2 to 9 s each on 4 vCPUs (AMD EPYC), summing to 88 s.", "Its runs, timed or not, include those on the perfect crystal, and any on an element, but not those behind its hull of competing phases."]}}